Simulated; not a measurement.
{"formula": "K3CeU2Te6", "space_group": "C2/m", "property": "refractive index and optical absorption", "method": {"name": "r²SCAN+rVV10 by independent particles, moved to HSE06's gap, without excitons, local fields, phonons or spin–orbit coupling", "program": "dft", "known_error": "We have no test on magnets, and in our tests on 54 other crystals with direct gaps over 1.2 eV, it missed the refractive index measured below the gap by 3% on average."}, "notes": ["Spin–orbit coupling, which is left out, splits a partly filled f shell, and may change the gap and this spectrum markedly.", "The onsets share the error of HSE06's gap. We have no test on such magnets, and in our tests on four magnetic dioxides of actinides HSE06 missed the measured gap by 0.3 eV on average.", "The remaining notes are on the crystal's structure and ground state.", "r²SCAN leaves the 4f electron of trivalent Ce at the Fermi level, which can make an insulator a metal. A partly filled 4f shell has several states in r²SCAN, and a calculation can end in one that is up to 0.1 eV per atom above the lowest.", "A partly filled 5f shell has several states in r²SCAN, and a calculation can end in one that is up to 0.1 eV per atom above the lowest, with another gap and another ranking of the magnetic orders.", "The ground state's moments on uranium are the spins alone, without the orbital moments that spin–orbit coupling brings. The real moments on uranium, and their order, may be quite different, or they may vanish.", "Beside the open 4f shell of trivalent Ce, Eu or Yb, the gap in r²SCAN+rVV10 usually opens at the 4f levels, and was 4 to 8 times too narrow in our tests on five oxides.", "With spin–orbit coupling a gap in r²SCAN+rVV10 is usually too narrow, so it needn't be nearer the real one than the gap without.", "r²SCAN+rVV10 can choose the wrong magnetic order, or give one to a crystal that really has none."], "caution": "Some of these results are doubtful; see the notes after them.", "values": {"refractive_index_at_long_wavelengths": 2.57, "electronic_permittivity": 6.62, "refractive_index_at_589_nm": 2.36, "refractive_index_at_589_nm_by_polarisation": {"at 38° from a": 2.26, "at 37° from b": 2.41, "at 6° from c": 2.43}, "birefringence_at_long_wavelengths": 0.376, "birefringence_at_589_nm": 0.168, "abbe_number": null, "onset_of_direct_absorption_at_1_per_μm_eV": 1.35, "onset_above_band_gap_eV": 0.03, "onset_of_direct_absorption_at_10_per_μm_eV": 1.54, "direct_absorption_at_589_nm_per_μm": 8.6, "efficiency_of_an_ideal_solar_cell_0.5_μm_thick_by_direct_absorption_percent": 32.4}, "structure": {"cell": {"a": 7.985, "b": 13.831, "c": 8.519, "beta": 108.21}, "sites": [["K", "2a", 0, 0, 0], ["K", "4g", 0, 0.3343, 0], ["Ce", "2d", 0, 0.5, 0.5], ["U", "4h", 0, 0.167, 0.5], ["Te", "4i", 0.2369, 0, 0.7177], ["Te", "8j", 0.2406, 0.3323, 0.7183]], "relaxed_in": "r²SCAN+rVV10", "starting_structure": "a calculated one from the Alexandria database"}, "ground_state": {"method": "r²SCAN+rVV10", "program": "dft", "energy_above_hull_meV_per_atom": 0, "magnetic_order": "antiferromagnetic"}, "notes_on_the_results": {"notes": ["Every transition is moved up by 0.78 eV, which makes the least direct gap 1.34 eV, as in HSE06. That is also its band gap, to within 0.02 eV.", "The transition across r²SCAN+rVV10's least direct gap is weak: its Kane energy 2|p|²/m is 0.23 eV, as a mean over polarisations. The first transition at that point whose mean Kane energy is 1 eV or more lies 1.98 eV higher.", "Some polarisation reaches 1 per μm at 1.34 eV, and at 1.46 eV all of them do, a spread of 0.13 eV. The first polarisation lies at 44° from a and the last nearly perpendicular to the ab plane, 84° apart.", "Up to 8 eV, the mean ε₂, smoothed by 0.1 eV, has peaks of 4.0 at 1.6 eV, 6.9 at 3.9 eV and 8.6 at 6.5 eV.", "Light of 589 nm lies above the direct gap, so the index there is the real part of a complex one, which we haven't tested and which can change fast with the wavelength. The mean index rises by 0.0125 from 656 to 486 nm, for an Abbe number of 109.0, which doesn't count, since the crystal absorbs at or near those wavelengths.", "Sunlight (AM1.5G) offers 35.3 mA/cm² above the band gap of 1.33 eV, of which a film 500 nm thick on a mirror, with no reflection at its front, absorbs 34.1. With only the radiative loss of a perfect absorber with that gap, a film's efficiency would be 32.4%. That is as uncertain as the absorption near the edge.", "The shift exceeds the gap that it corrects, so the strength of the absorption near the edge is uncertain. Where that absorption is strong, the index is uncertain too, even at long wavelengths. In a magnet one shift for all transitions is crude, and those within an ion's own shell, which colour many such crystals, are missing. Its magnetic order, with its orbitals, has less symmetry than the given structure, and so adds to any difference between polarisations. Domains, or warmth, would average that part out. With uranium, spin–orbit coupling could lower the edge by anything from almost nothing to about 1.2 eV, and no value from this spectrum is corrected for that. If p, d or f levels of uranium and Te form a band edge, spin–orbit coupling mixes them, which can brighten a weak or forbidden transition, though not one that parity forbids, and can shrink the spread between polarisations. r²SCAN+rVV10 misplaces the f levels of Ce and uranium, so the transitions from or to them are unreliable.", "The remaining notes are on the crystal's structure and ground state.", "The ground state's band edges weren't searched for again with spin–orbit coupling, so its gap with that may be too wide."]}, "run_times": {"this_property": ["HSE06 single point with band energies, with its SCF unconverged, 2 runs (24 atoms, 8 k-points, bands at 4 k-points, spin-polarised): 4.3 to 6.8 min each on 32 vCPUs (Intel Xeon).", "PBEsol+U single point, 2 runs (24 atoms, 4 k-points, spin-polarised): 67 s to 15 min each on 4 vCPUs (Intel Xeon).", "PBEsol+U search for the lowest filling of the orbitals (24 atoms, 4 k-points, spin-polarised, light settings): 17 min on 4 vCPUs (Intel Xeon).", "HSE06 single point with band energies (24 atoms, 8 k-points, bands at 4 k-points, spin-polarised): 30 min on 32 vCPUs (Intel Xeon).", "r²SCAN+rVV10 single point with independent-particle optics, with its SCF unconverged, 4 runs (24 atoms, 64 k-points, spin-polarised): from 7.6 min to 22 min (both of those: 222 empty bands) on 16 vCPUs, summing to 59 min.", "r²SCAN+rVV10 single point with independent-particle optics, 2 runs (24 atoms, 64 k-points, spin-polarised): 58 min (1 k-point for the optics, 113 empty bands) and 3.5 h (222 empty bands, k·p interpolation between the k-points) on 32 vCPUs (Intel Xeon).", "Together these used 183 vCPU-hours."]}}